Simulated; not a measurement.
{"material": "amorphous SiO₂/largely crystalline HfO₂ with an oxide layer of 75% V and 25% Tc", "family": "dipole layers between amorphous silica and largely crystalline hafnia", "design": {"dopant": "Tc", "codopant": "V", "share": 75}, "added_cations_1e14_per_cm2": {"Tc": 1.81, "V": 5.44}, "method": "Learned potentials made this structure. NEP89 quenched the two films, and PET-MAD relaxed them, and then, with every mass set to 25 u, melted the middle of the stack at 5000 K, held it at 3200 K for 4.5 ps, cooled it to 1400 K in 9 ps and then to 100 K, and relaxed it. r²SCAN at 500 eV (PAW, Γ point, dipole correction) then relaxed it for up to 12 steps, towards 0.12 eV/Å. Atoms tagged 0 stayed where the potentials put them, and those tagged 2 moved as one body. The undoped stacks' and crystalline oxides' values were calculated beforehand in the DFT code, with the same PAW files. A threshold shift is the vacuum step of a blank, which is the same stack with a layer of HfO₂, less this stack's. In trials with Tc alone, no chain of bonds joined the silica to the hafnia in 8 of 11 cells. The shift of such a cell is that of two separate faces with the oxide between them, and not of a bonded gate stack.", "check_against_measurements": "This method missed its check: for six elements, differences between mean shifts were 0.32 V off, where 0.25 was allowed and predicting no change gives 0.44. That supports a large change's direction, and not its size. The other quantities are unchecked. No measured shift was compared for Tc. No measured shift was compared for V.", "limits": "There is no silicon channel, gate metal or fixed charge, and the layer was put at the interface by hand. The potentials have no explicit long-range electrostatics. PET-MAD's energies favour large dipoles more than r²SCAN's do, so it probably exaggerates differences between layers. The slab's free faces can set its gap. The melt's height is fixed by an assumed volume for each oxide, which the added thickness mostly repeats.", "note": "This is one small glass. Its step scatters from glass to glass by 0.6 to 1.2 V, depending on the layer, so only the mean of many is a prediction. A state's shares are as the DFT code divides it among the atoms, and another division would give other shares.", "zero_of_the_shifts": "The blank only adds HfO₂ to HfO₂, which should shift nothing, yet its vacuum step lies 0.26 ± 0.05 V from that of the stack with no layer, for an unknown cause. So the zero of these shifts is unsure by about that much, and those from the blank were mostly more negative than the measured ones. This layer's mean shift is negative from the blank and positive from the stack with no layer, so the calculation doesn't show which way it moves a threshold.", "left_out_of_the_mean_because": "the gap was under 0.2 eV", "r2SCAN": {"vacuum_step_hafnia_less_silica_eV": -0.541, "slab_gap_eV": 0.083, "highest_filled_state_shares": {"Si": 0.01, "O": 0.32, "Hf": 0.0, "Tc": 0.51, "V": 0.16}, "lowest_empty_state_shares": {"Si": 0.02, "O": 0.28, "Hf": 0.0, "Tc": 0.03, "V": 0.67}, "threshold_shift_V": -1.481, "largest_force_left_eV_per_angstrom": 0.07, "dopants": {"Tc": {"effective_coordination_number": 4.01, "oxygen_bond_angstrom": 1.764, "share_of_its_oxygens_on_Si": 0.11, "share_of_its_oxygens_on_Hf": 0.22}, "V": {"effective_coordination_number": 3.73, "oxygen_bond_angstrom": 1.715, "share_of_its_oxygens_on_Si": 0.23, "share_of_its_oxygens_on_Hf": 0.41}}, "Si_O_Si_bridges": 43, "oxygens_on_one_Si": 10, "O_O_bonds": 1}, "structure_from_the_learned_potentials": {"cell_angstrom": [10.5, 10.5, 31.0], "elements": "Si O Si O Si O Si Si O O O Si O Si O O O Si O O O O Si O Si O O O O Si O O O O O O Si Si Si Si Si O O O O O Si O O O O O O O O O Si O O O Si Si O O O Si O Si O O Si Si O O Hf Hf O O Hf O Hf O O O O Hf Hf O Hf O Hf O O Hf O O O O O Hf O Hf O O O O Hf O O O O Hf O O Hf O O Hf Hf O O Hf O Hf Hf O Hf O O O Hf O O O Hf O O O O O O Hf Hf O Tc O O O O O O V O O O O O O V O O O O V Tc O V O O O V O V O", "tags": "010100001111110111111101100110010010111010000111100000100001010011010010121221122121122112221112211121211111221211112211122212121221221222121222111111111111111111111111111111", "positions_angstrom": [[3.743, 9.258, 7.468], [6.137, 1.98, 10.899], [0.996, 9.025, 6.627], [3.864, 3.492, 13.42], [5.669, 6.847, 7.634], [3.729, 0.395, 7.682], [1.188, 6.043, 6.308], [9.689, 3.949, 6.076], [7.408, 7.072, 13.738], [1.192, 8.735, 12.684], [0.545, 3.563, 12.501], [8.724, 1.024, 9.485], [1.117, 7.616, 10.344], [1.082, 4.657, 11.473], [6.398, 7.084, 9.06], [8.948, 5.101, 12.99], [9.208, 6.204, 17.405], [9.914, 3.971, 13.608], [0.218, 4.611, 10.129], [8.495, 9.987, 10.128], [9.078, 2.576, 13.568], [3.518, 3.525, 16.092], [3.985, 4.706, 6.429], [7.05, 9.875, 10.464], [3.866, 4.53, 12.167], [5.349, 4.508, 5.503], [6.988, 3.467, 7.337], [9.062, 1.971, 10.774], [2.605, 0.392, 12.772], [10.188, 5.199, 8.742], [9.614, 4.097, 7.703], [10.464, 0.567, 12.472], [8.946, 6.193, 9.026], [3.477, 3.138, 6.667], [1.031, 6.049, 12.316], [4.702, 2.614, 8.749], [3.364, 2.649, 14.702], [8.305, 6.498, 12.529], [5.681, 3.272, 9.977], [4.295, 1.884, 7.364], [6.568, 0.561, 11.536], [2.595, 9.152, 6.319], [4.532, 5.652, 7.679], [8.241, 4.316, 5.371], [0.747, 9.041, 8.238], [5.022, 4.2, 11.131], [0.534, 7.499, 11.858], [7.379, 6.252, 11.256], [9.444, 7.567, 12.048], [8.18, 1.117, 6.332], [0.695, 7.567, 5.96], [9.844, 1.242, 8.342], [0.072, 10.287, 6.139], [0.232, 5.026, 5.49], [1.598, 10.148, 10.49], [2.716, 5.594, 5.904], [6.854, 4.629, 6.185], [5.634, 1.477, 6.552], [7.288, 1.22, 8.743], [3.862, 6.037, 12.817], [9.772, 1.103, 6.69], [9.138, 1.496, 12.365], [5.046, 8.304, 7.132], [3.22, 8.6, 8.862], [6.857, 4.374, 9.558], [7.415, 5.936, 9.684], [6.85, 6.189, 6.695], [1.72, 8.848, 9.491], [0.929, 5.877, 7.918], [10.278, 2.436, 5.892], [1.269, 10.243, 12.079], [7.044, 1.832, 7.247], [10.0, 2.631, 16.972], [3.088, 3.115, 23.616], [5.382, 8.739, 20.351], [1.839, 6.607, 25.203], [5.943, 4.862, 25.627], [1.956, 1.214, 17.451], [8.295, 9.968, 21.555], [0.693, 4.858, 25.629], [1.84, 3.11, 25.203], [6.588, 0.068, 20.792], [8.338, 3.109, 23.617], [0.844, 8.004, 17.078], [9.688, 7.437, 15.048], [9.751, 8.358, 24.099], [7.09, 3.11, 25.203], [4.311, 8.276, 21.98], [3.067, 3.214, 21.566], [0.695, 8.358, 25.623], [4.502, 8.362, 24.098], [5.617, 10.111, 23.813], [1.622, 8.109, 21.801], [5.294, 1.425, 20.035], [7.571, 4.103, 17.293], [0.695, 1.36, 25.626], [8.337, 6.613, 23.616], [9.133, 1.357, 21.841], [2.153, 3.63, 18.369], [1.122, 3.43, 16.364], [3.136, 4.863, 25.575], [8.326, 6.514, 21.444], [0.365, 6.606, 23.813], [4.262, 4.92, 21.924], [1.831, 6.803, 19.631], [1.482, 9.678, 19.287], [5.554, 5.026, 20.149], [9.549, 8.32, 21.954], [0.368, 3.11, 23.813], [3.086, 10.109, 23.615], [7.024, 4.9, 21.553], [9.752, 4.858, 24.1], [7.237, 6.035, 19.29], [4.325, 10.258, 19.618], [8.525, 2.63, 18.261], [6.635, 8.79, 18.607], [8.387, 1.363, 25.574], [1.838, 10.108, 25.2], [0.768, 5.085, 19.379], [4.805, 2.04, 17.978], [9.83, 6.494, 20.036], [9.752, 1.36, 24.099], [5.944, 1.36, 25.628], [7.088, 6.611, 25.202], [8.436, 3.279, 21.448], [3.137, 8.36, 25.573], [3.019, 6.758, 21.46], [3.136, 1.362, 25.568], [4.465, 1.692, 21.862], [8.384, 4.861, 25.571], [4.502, 4.861, 24.1], [9.525, 4.861, 22.047], [8.387, 8.36, 25.575], [8.336, 10.112, 23.618], [0.441, 8.168, 20.31], [5.616, 3.11, 23.814], [3.087, 6.61, 23.616], [5.945, 8.363, 25.626], [2.057, 1.729, 20.449], [0.363, 10.109, 23.813], [7.689, 0.8, 18.022], [4.504, 1.36, 24.097], [7.09, 10.11, 25.204], [5.616, 6.612, 23.812], [1.427, 0.886, 19.036], [7.094, 8.143, 21.361], [1.022, 5.395, 17.217], [4.257, 1.231, 14.682], [4.621, 6.78, 20.018], [4.54, 6.485, 15.384], [9.176, 9.464, 19.705], [0.582, 6.768, 16.142], [1.964, 6.828, 14.964], [1.803, 2.337, 14.792], [5.276, 10.416, 12.3], [7.752, 0.692, 12.611], [2.61, 4.345, 11.17], [7.421, 9.504, 14.822], [3.97, 3.48, 17.894], [0.056, 4.494, 14.981], [5.007, 4.788, 18.064], [9.587, 3.696, 19.677], [1.778, 4.686, 21.062], [8.045, 9.625, 18.306], [7.981, 8.019, 15.296], [7.056, 2.761, 19.956], [7.654, 5.799, 17.603], [6.942, 6.973, 16.399], [3.922, 8.868, 14.151], [4.287, 3.378, 19.932], [4.071, 10.439, 13.536], [10.262, 1.233, 19.067], [3.566, 7.016, 14.289], [8.725, 8.898, 16.972]]}, "structure_after_r2SCAN": {"cell_angstrom": [10.5, 10.5, 31.0], "elements": "Si O Si O Si O Si Si O O O Si O Si O O O Si O O O O Si O Si O O O O Si O O O O O O Si Si Si Si Si O O O O O Si O O O O O O O O O Si O O O Si Si O O O Si O Si O O Si Si O O Hf Hf O O Hf O Hf O O O O Hf Hf O Hf O Hf O O Hf O O O O O Hf O Hf O O O O Hf O O O O Hf O O Hf O O Hf Hf O O Hf O Hf Hf O Hf O O O Hf O O O Hf O O O O O O Hf Hf O Tc O O O O O O V O O O O O O V O O O O V Tc O V O O O V O V O", "tags": "010100001111110111111101100110010010111010000111100000100001010011010010121221122121122112221112211121211111221211112211122212121221221222121222111111111111111111111111111111", "positions_angstrom": [[3.743, 9.258, 7.468], [6.125, 1.925, 10.886], [0.996, 9.025, 6.627], [3.985, 3.208, 13.366], [5.669, 6.847, 7.634], [3.729, 0.395, 7.682], [1.188, 6.043, 6.308], [9.689, 3.949, 6.076], [7.378, 6.943, 13.768], [1.186, 8.618, 12.676], [0.483, 3.451, 12.473], [8.722, 0.996, 9.48], [1.108, 7.553, 10.321], [1.084, 4.531, 11.468], [6.398, 7.084, 9.06], [8.94, 4.992, 12.998], [9.344, 6.13, 17.367], [9.886, 3.85, 13.618], [0.249, 4.56, 10.096], [8.479, 9.945, 10.076], [9.049, 2.451, 13.585], [3.709, 3.327, 16.053], [3.985, 4.706, 6.429], [7.034, 9.831, 10.398], [3.879, 4.342, 12.208], [5.349, 4.508, 5.503], [6.988, 3.467, 7.337], [9.058, 1.895, 10.794], [2.592, 0.269, 12.807], [10.188, 5.199, 8.742], [9.614, 4.097, 7.703], [10.436, 0.446, 12.486], [8.946, 6.193, 9.026], [3.477, 3.138, 6.667], [1.072, 5.94, 12.272], [4.702, 2.614, 8.749], [3.473, 2.444, 14.691], [8.29, 6.405, 12.572], [5.693, 3.245, 9.983], [4.295, 1.884, 7.364], [6.534, 0.487, 11.503], [2.595, 9.152, 6.319], [4.532, 5.652, 7.679], [8.241, 4.316, 5.371], [0.747, 9.041, 8.238], [5.029, 4.17, 11.122], [0.536, 7.384, 11.845], [7.38, 6.19, 11.268], [9.453, 7.437, 12.05], [8.18, 1.117, 6.332], [0.695, 7.567, 5.96], [9.844, 1.242, 8.342], [0.072, 10.287, 6.139], [0.232, 5.026, 5.49], [1.587, 10.081, 10.514], [2.716, 5.594, 5.904], [6.854, 4.629, 6.185], [5.634, 1.477, 6.552], [7.288, 1.22, 8.743], [3.857, 5.8, 12.935], [9.772, 1.103, 6.69], [9.116, 1.383, 12.378], [5.046, 8.304, 7.132], [3.22, 8.6, 8.862], [6.861, 4.355, 9.548], [7.412, 5.924, 9.696], [6.85, 6.189, 6.695], [1.711, 8.804, 9.498], [0.929, 5.877, 7.918], [10.278, 2.436, 5.892], [1.251, 10.132, 12.107], [7.044, 1.832, 7.247], [10.195, 2.415, 17.01], [3.284, 2.936, 23.623], [5.576, 8.553, 20.368], [2.035, 6.427, 25.21], [6.138, 4.682, 25.634], [2.16, 1.036, 17.504], [8.489, 9.79, 21.562], [0.889, 4.678, 25.636], [2.036, 2.93, 25.21], [6.78, -0.104, 20.818], [8.533, 2.929, 23.624], [0.953, 7.878, 17.087], [9.746, 7.261, 15.052], [9.947, 8.178, 24.106], [7.285, 2.93, 25.21], [4.494, 8.093, 21.986], [3.274, 3.047, 21.573], [0.891, 8.178, 25.63], [4.698, 8.182, 24.105], [5.812, 9.931, 23.82], [1.809, 7.913, 21.809], [5.483, 1.24, 20.032], [7.761, 3.938, 17.252], [0.891, 1.18, 25.633], [8.532, 6.433, 23.623], [9.335, 1.174, 21.843], [2.364, 3.508, 18.32], [1.232, 3.31, 16.351], [3.332, 4.683, 25.582], [8.513, 6.335, 21.458], [0.561, 6.426, 23.82], [4.461, 4.737, 21.933], [2.015, 6.617, 19.632], [1.709, 9.476, 19.318], [5.752, 4.838, 20.145], [9.747, 8.142, 21.96], [0.563, 2.93, 23.82], [3.282, 9.929, 23.622], [7.22, 4.724, 21.556], [9.948, 4.678, 24.107], [7.399, 5.854, 19.279], [4.524, 10.077, 19.629], [8.668, 2.495, 18.248], [6.815, 8.601, 18.622], [8.582, 1.183, 25.581], [2.034, 9.928, 25.207], [0.943, 4.916, 19.379], [4.97, 1.862, 17.981], [10.007, 6.311, 20.034], [9.948, 1.18, 24.106], [6.14, 1.18, 25.635], [7.284, 6.431, 25.209], [8.641, 3.102, 21.447], [3.333, 8.18, 25.58], [3.21, 6.573, 21.463], [3.332, 1.182, 25.575], [4.657, 1.516, 21.859], [8.579, 4.681, 25.578], [4.698, 4.681, 24.106], [9.722, 4.681, 22.047], [8.583, 8.181, 25.582], [8.532, 9.932, 23.624], [0.629, 7.976, 20.319], [5.812, 2.93, 23.821], [3.283, 6.43, 23.623], [6.141, 8.183, 25.633], [2.263, 1.558, 20.419], [0.559, 9.929, 23.82], [7.829, 0.653, 18.074], [4.7, 1.18, 24.104], [7.286, 9.93, 25.211], [5.812, 6.432, 23.819], [1.598, 0.674, 19.059], [7.289, 7.965, 21.378], [1.066, 5.228, 17.238], [4.313, 0.989, 14.702], [4.807, 6.592, 20.028], [4.458, 6.372, 15.523], [9.359, 9.272, 19.704], [0.542, 6.651, 16.193], [1.931, 6.636, 14.933], [1.9, 2.205, 14.78], [5.236, 10.307, 12.228], [7.72, 0.583, 12.577], [2.606, 4.128, 11.232], [7.421, 9.377, 14.858], [4.149, 3.311, 17.857], [0.074, 4.301, 14.991], [5.194, 4.604, 18.054], [9.771, 3.502, 19.671], [1.967, 4.484, 21.051], [8.203, 9.474, 18.323], [8.02, 7.918, 15.329], [7.241, 2.602, 19.965], [7.792, 5.66, 17.574], [7.011, 6.698, 16.404], [3.904, 8.686, 14.094], [4.472, 3.201, 19.928], [4.072, 10.255, 13.509], [10.45, 1.019, 19.088], [3.53, 6.838, 14.358], [8.865, 8.818, 16.956]]}, "run_times": ["melt and quench of 2 cells with the learned potential PET-MAD, 64 runs (174 atoms): 2,580 to 5,944 s each on 4 vCPUs (AMD EPYC, Intel Xeon).", "r²SCAN relaxation, 127 runs (174 atoms): 127 to 1,290 s each on 16 vCPUs (AMD EPYC, Intel Xeon).", "HSE06 single point, 4 runs (174 atoms): 1,443 to 2,003 s each on 16 vCPUs (Intel Xeon)."]}